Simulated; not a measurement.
{"formula": "La5CoZn2", "space_group": "Pbam", "property": "orbital make-up of the electronic states", "method": {"name": "r²SCAN, with Löwdin's projections of the states", "program": "our DFT code", "known_error": "In our tests on 61 crystals, our DFT code and VASP agreed within 0.05 eV on a centre and 1 point on a share nine times in ten, but another choice of orbitals often changes a share by 10 to 60% of itself, and typically moves a centre by 0.1 eV, or by 0.3 for an early metal's d and 0.7 for a metal's p."}, "notes": ["Our DFT code projects the states on free atoms' orbitals, made orthogonal by Löwdin's method, and our own script averages over energy, so counts and shares are approximate.", "A shell's centre is the mean energy of the middle 80% of its filled states, over all its element's atoms, and its marks are the means around their 10% and 90% points. Its count includes its share of the bonds, so a formally empty shell has one too.", "In our tests against measurement (in arXiv:1505.05245 and arXiv:2007.11150), r²SCAN put the d states of Zn and Cd 1.6 to 3.2 eV too high.", "Energies are from the Fermi level, and states are counted down to −12 eV, or −17 for La 5d and Zn 3d. A shell may have gaps between its marks, so its centre is a mean and needn't be a level. Weight in a distant band can pull a mark far out, and the centre too.", "Densities of states are of both spins, and are converged to about 5%, except beside narrow peaks and in dips. Those at the Fermi level are averaged over about 0.1 eV, so beside a steep edge they take in its tail.", "The rest of the states lies in shells that aren't named, such as most elements' outer s, or in no orbital, as between the atoms. Most metals' empty p shells aren't projected on, so their neighbours' counts and shares take in part of that weight.", "The d shell of La is wide enough to take in part of the neighbours' states, so its weight in the filled states and at the Fermi level can be too high.", "The f shell of La is empty in the free atom, so its count is mixed in from other states, and its weight in the filled states and at the Fermi level depends much on the projection.", "The remaining notes are on the crystal's structure and ground state.", "r²SCAN puts the magnetic metals Cr, Fe and Co too low in energy beside many of their compounds, so one that has been made can seem unstable, most of all where that element is among its competing phases."], "structure": {"cell": {"a": 8.184, "b": 11.37, "c": 4.949}, "sites": [["La", "2a", 0, 0, 0], ["La", "4g", 0.1387, 0.3098, 0], ["La", "4h", 0.1761, 0.5896, 0.5], ["Co", "2c", 0, 0.5, 0], ["Zn", "4h", 0.0677, 0.8501, 0.5]], "relaxed_in": "r²SCAN", "starting_structure": "a calculated one from the Alexandria database"}, "values": {"filled_shells": {"La 5d": {"electrons_per_atom": 2.5, "centre_eV": -1.27, "lower_mark_eV": -3.4, "upper_mark_eV": -0.2}, "La 4f": {"electrons_per_atom": 0.2, "centre_eV": -1.08, "lower_mark_eV": -2.7, "upper_mark_eV": -0.1}, "Co 3d": {"electrons_per_atom": 7.9, "centre_eV": -1.79, "lower_mark_eV": -2.2, "upper_mark_eV": -1.0}, "Zn 3d": {"electrons_per_atom": 9.9, "centre_eV": -7.07, "lower_mark_eV": -7.2, "upper_mark_eV": -7.0}}, "states_at_the_fermi_level_per_eV_per_atom": 1.07, "mean_states_per_eV_per_atom_in_ranges_from_the_fermi_level": {"−1.5 to 0 eV": 1.09, "−0.3 to 0 eV": 1.17, "0 to 0.3 eV": 0.76, "0 to 1.5 eV": 1.15}, "shares_at_the_fermi_level_percent": {"La 5d": 66, "La 4f": 7, "Co 3d": 5, "the rest": 21}, "states_at_the_fermi_level_per_eV_per_atom_of_its_element": {"La 5d": 1.13, "La 4f": 0.12, "Co 3d": 0.43, "Zn 3d": 0.014}}, "ground_state": {"method": "r²SCAN", "program": "our DFT code", "energy_above_hull_meV_per_atom": 27, "magnetic_order": "none"}, "notes_on_the_results": {"notes": ["Within 1.5 eV of the Fermi level the density of states, per eV and atom and averaged over about 0.1 eV, is highest (1.64) at the upper end of that range. Within 1.5 eV of the Fermi level it is lowest (0.65) at +0.20 eV."]}, "run_times": {"this_property": ["Our DFT code, r²SCAN single point with density of states (16 atoms, 105 k-points, 624-point k-mesh for the density of states): 67 s on 16 vCPUs (AMD EPYC)."]}}